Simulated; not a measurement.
{"formula": "Ce2Ni5C3", "space_group": "P4/mbm", "property": "electric field gradients and quadrupole couplings", "method": {"name": "r²SCAN", "program": "our DFT code", "known_error": "In our tests on 74 crystals, none a known magnet or with a U, 83 quadrupole couplings lay typically 10% from the measured ones, but small ones can be far off, and in four salts with nearly degenerate d orbitals Fe's Mössbauer splittings were mostly 1.6 to 3 times too large."}, "notes": ["The gradients are for atoms at rest. Vzz is the tensor's principal value of largest size. A coupling is the size of eQVzz/h, for the isotope's tabulated quadrupole moment Q (Stone, IAEA, INDC(NDS)-0833, 2021). A site's number counts its element's sites in the structure's order.", "Spin–orbit coupling is left out, which can move the gradients at and beside Ce. In our tests it moved some heavy elements' by next to nothing, and Bi's in Bi₂Se₃ by over half.", "The gradients are those of the magnetic state, whose order, uneven filling of the orbitals or slight distortion can give a site a gradient or an asymmetry that the structure's symmetry forbids. Where it makes a site's atoms differ, the largest is given. An NQR line leaves out the hyperfine field of that order, which would split it.", "The remaining notes are on the crystal's structure and ground state.", "r²SCAN leaves the 4f electron of trivalent Ce at the Fermi level, which can make an insulator a metal. A partly filled 4f shell has several states in r²SCAN, and a calculation can end in one that is up to 0.1 eV per atom above the lowest.", "r²SCAN can give a metal moments that are too large, or that the real one lacks, and can choose the wrong order."], "caution": "Some of these results are doubtful; see the notes after them.", "values": {"sites": {"Ce": {"Vzz_1e21_V_per_m2": null}, "Ni1": {"Vzz_1e21_V_per_m2": -3.04, "asymmetry": 0.08, "Vzz_axis": "along c (towards a neighbouring C)", "isotope": "61Ni", "quadrupole_coupling_size_MHz": 11.9, "highest_NQR_line_MHz": 5.96}, "Ni2": {"Vzz_1e21_V_per_m2": -3.6, "asymmetry": 0.99, "isotope": "61Ni", "quadrupole_coupling_size_MHz": 14.1, "highest_NQR_line_MHz": 8.11}, "C1": {"Vzz_1e21_V_per_m2": 0.31, "asymmetry": 0.26}, "C2": {"Vzz_1e21_V_per_m2": -2.23, "asymmetry": 0.66}}}, "structure": {"cell": {"a": 8.229, "c": 3.951}, "sites": [["Ce", "4g", 0.1602, 0.6602, 0], ["Ni", "2a", 0, 0, 0], ["Ni", "8j", 0.0765, 0.2122, 0.5], ["C", "2b", 0, 0, 0.5], ["C", "4h", 0.4416, 0.9416, 0.5]], "relaxed_in": "r²SCAN", "starting_structure": "a calculated one from the Materials Project"}, "ground_state": {"method": "r²SCAN", "program": "our DFT code", "energy_above_hull_meV_per_atom": 0, "magnetic_order": "ferromagnetic", "kind_of_order_is_decided_in_this_method": false}, "notes_on_the_results": {"notes": ["In 10²¹ V/m², Vzz comes out as −5.67 (asymmetry 0.62) at Ce. That isn't given as a value, since the f shell may be partly filled, and this calculation can't be relied on for which of its orbitals are filled.", "By Löwdin's projections, Ni1's d orbitals hold 8.82 electrons, and dxy + dx²−y² − (dxz + dyz)/2 − dz² is +0.27, with z along the axis of Vzz; Ni2's d orbitals hold 8.77 electrons, and dxy + dx²−y² − (dxz + dyz)/2 − dz² is +0.32, with z along the axis of Vzz. These counts move charge from anions to cations, so they compare only between sites with like neighbours, and to about 0.03 electron. A positive imbalance makes Vzz more positive, but uneven p orbitals, which aren't counted, often outweigh it.", "The gradient at Ni1 and Ni2 is less sure than the known error says. In our repeats of gradients over 0.3 × 10²¹ V/m² that passed our other checks, our DFT code's and VASP's sizes differed by over a quarter at 17 of 48 sites of Ni and 12 of 44 of Ir, against 4% of all others.", "At C1 and C2, a coarser mesh of k-points may change the gradient by up to a quarter, or by 0.04 × 10²¹ V/m² where it is small.", "Where the asymmetry is near 1, Vzz's sign and axis say little.", "The remaining notes are on the crystal's structure and ground state.", "The magnetic order is undecided, since the lowest states are too close to rank with confidence."]}, "run_times": {"this_property": ["Our DFT code, r²SCAN single point with electric field gradients, 2 runs (40 atoms, spin-polarised): 7.2 min (96 k-points) and 10 min (200 k-points) on 16 vCPUs (AMD EPYC).", "Our DFT code, r²SCAN single point (40 atoms, 200 k-points, spin-polarised): 12 min on 16 vCPUs (AMD EPYC).", "Together these used 7.7 vCPU-hours."]}}